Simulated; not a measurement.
{"formula": "C15H14FeO4", "space_group": "Cc", "property": "effective masses", "method": {"name": "r²SCAN+rVV10 without spin–orbit coupling or phonons, as the bare bands' conductivity masses, averaged over each edge's carriers at 300 K", "program": "The DFT code and BoltzTraP2 26.3.1"}, "notes": ["A carrier's mass is the harmonic mean over directions.", "The distance to the next band is the least at one k-point, among the states within 0.1 eV of the edge.", "A density-of-states mass gives the effective density of states at 300 K, and can lie under the conductivity mass where a band isn't parabolic.", "Values are capped at 50 mₑ. A heavier mass is only rough, and the interpolation's noise can make it far too light.", "Coordinates of k are in the reciprocal axes of the conventional cell.", "The remaining notes are on the crystal's structure and ground state.", "In a crystal of molecules, the gap in r²SCAN+rVV10 was typically 35 to 45% narrower than by G₀W₀ in our tests."], "caution": "Some of these results are doubtful; see the notes after them.", "values": {"electron_mass_mₑ": 4.1, "electron_masses_by_direction_mₑ": {"along a": 1.4, "normal to the ab plane": 36, "along b": "over 50"}, "electron_density_of_states_mass_mₑ": 9.7, "effective_density_of_conduction_states_at_300_K_per_cm3": 7.5e+20, "conduction_bottom_at": "near k = (0.03, 1, −0.36)", "distance_to_the_next_conduction_band_eV": 0.0, "hole_mass_mₑ": "over 50", "hole_masses_by_direction_mₑ": {"at 3° from a": 33, "at 3° from the normal to the ab plane": "over 50", "along b": "over 50"}, "hole_density_of_states_mass_mₑ": 29, "effective_density_of_valence_states_at_300_K_per_cm3": 3.8e+21, "valence_top_at": "Γ", "distance_to_the_next_valence_band_eV": 0.0}, "structure": {"cell": {"a": 6.989, "b": 19.58, "c": 9.064, "beta": 102.9}, "sites": [["Fe", "4a", -0.0021, 0.1362, -0.0019], ["H", "4a", 0.0184, 0.1496, 0.6912], ["H", "4a", 0.0555, 0.2626, 0.8618], ["H", "4a", 0.103, 0.3405, 0.346], ["H", "4a", 0.1817, 0.3401, 0.0617], ["H", "4a", 0.1853, 0.4219, 0.1465], ["H", "4a", 0.2161, 0.0471, 0.8604], ["H", "4a", 0.2375, 0.4706, 0.3801], ["H", "4a", 0.2834, 0.4111, 0.9845], ["H", "4a", 0.2473, 0.2727, 0.6019], ["H", "4a", 0.2736, 0.231, 0.1394], ["H", "4a", 0.3032, 0.0823, 0.6131], ["H", "4a", 0.3088, 0.1659, 0.5336], ["H", "4a", 0.4702, 0.4821, 0.6598], ["H", "4a", 0.4569, 0.0337, 0.4178], ["C", "4a", 0.0215, 0.1495, 0.3285], ["C", "4a", 0.1022, 0.1536, 0.8064], ["C", "4a", 0.122, 0.2137, 0.8971], ["C", "4a", 0.1669, 0.3948, 0.0391], ["C", "4a", 0.2058, 0.0996, 0.8945], ["C", "4a", 0.1959, 0.3624, 0.4461], ["C", "4a", 0.2373, 0.1975, 0.0424], ["C", "4a", 0.2668, 0.4309, 0.465], ["C", "4a", 0.2724, 0.3259, 0.5816], ["C", "4a", 0.2918, 0.1268, 0.0412], ["C", "4a", 0.3016, 0.1112, 0.5105], ["C", "4a", 0.3907, 0.0861, 0.1711], ["C", "4a", 0.3888, 0.4373, 0.6125], ["C", "4a", 0.3917, 0.372, 0.6862], ["C", "4a", 0.4687, 0.0882, 0.4412], ["O", "4a", 0.04, 0.2078, 0.3745], ["O", "4a", 0.1215, 0.0956, 0.4032], ["O", "4a", 0.4216, 0.0252, 0.1675], ["O", "4a", 0.4404, 0.1244, 0.2979]], "relaxed_in": "r²SCAN+rVV10", "starting_structure": "a measured one from the Crystallography Open Database"}, "ground_state": {"method": "r²SCAN+rVV10", "program": "dft", "energy_above_hull_meV_per_atom": 222, "magnetic_order": "none"}, "notes_on_the_results": {"notes": ["Electrons, whose edge lies at a point near k = (0.03, 1, −0.36): 1.42 mₑ along a, 35.9 normal to the ab plane and 300 along b, with a harmonic mean of 4.09. Their density-of-states mass, with all bands and valleys, is 9.67 mₑ. At the edge's own wavevector, the next band lies 0.02 eV higher. Among the states within 0.1 eV of the edge, that vertical distance falls to zero.", "The valence band comes within 0.02 eV of its top at a point near k = (0.03, 1, −0.36) too.", "Holes, whose edge lies at Γ: 33.0 mₑ at 3° from a, 320 at 3° from the normal to the ab plane and 2100 along b, with a harmonic mean of 89. Their band comes within 0.02 eV of that edge at a point near k = (0.03, 1, −0.36), where the gap counts as direct. Their density-of-states mass, with all bands and valleys, is 28.6 mₑ. At the edge's own wavevector, the next band lies 0.02 eV lower. Among the states within 0.1 eV of the edge, that vertical distance falls to zero.", "HSE06 puts the conduction bottom at zone-boundary point k = (0, 1, 0), so the electrons' masses may differ from these.", "HSE06 puts the valence top at zone-boundary point k = (0, 1, 0), so the holes' masses may differ from these.", "With spin–orbit coupling the valence top is at a point near k = (0, 0.33, 0), so the holes' masses may differ from these.", "A check of the slopes at some points suggests that the interpolation makes the holes about 11% too heavy.", "The remaining notes are on the crystal's structure and ground state.", "Its volume ends 7% smaller than in the measured structure from which it began. The calculation leaves out thermal and zero-point expansion."], "on_the_method": {"known_error": "We have no test on crystals of molecules or on bands as narrow as its electrons' and holes', whose masses depend strongly on the functional, and whose real carriers often hop as small polarons."}}, "run_times": {"this_property": ["r²SCAN+rVV10 single point with band energies, 6 runs (68 atoms, 20 k-points): from 12 s (bands at 1 k-point) to 2.8 min (bands at 320 k-points) on 16 vCPUs, summing to 8.6 min.", "BoltzTraP2, band interpolation and Boltzmann transport (68 atoms, 8 bands, 169 irreducible k-points): 4 s on 4 vCPUs (AMD EPYC).", "Together these used 2.3 vCPU-hours."]}}